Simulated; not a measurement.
{"formula": "NiUSe3", "space_group": "Pnma", "property": "surface energy and work function", "of": {"face": "(0 1 0)", "termination": "half a plane of Ni, with Se at 0.43 Å beneath it as cut"}, "method": {"name": "r²SCAN on a slab", "program": "dft", "known_error": "In our r²SCAN tests on four faces of Fe and Ni, work functions were 0.25 to 1.0 eV too low, and Fe's mean surface energy matched measurement; other magnets' are untested."}, "notes": ["The slab was started in the crystal's magnetic order, and no other was tried at the face.", "Its f electrons can settle in other orbitals than the crystal's, which isn't checked directly. In our tests that moved a metal's surface energy by about 0.1 J/m², and made an oxide's far too high.", "The surface stress is rough: in our test on one face of a metal, it went from 0.8 to 1.9 N/m with the mesh and the thickness.", "The moments are sizes, for each element's outermost atoms, however deep those lie. Each is within a sphere whose radius is about 0.4 of its atom's shortest bond, so a change in that bond at the face changes the value by that alone.", "The cut leaves half of one plane on each side, and a face that ends in a whole plane can have very different values.", "The cut breaks 12.3 Ni–Se (2.37 to 2.96 Å) and 8.2 U–Se (3.05 Å) bonds per nm², for the two new faces together.", "The slab is bare and stoichiometric. A learned potential (PET-OMat) chose its cut and starting positions, from which r²SCAN relaxed it, with its middle held. A reconstruction may have been missed, and no other thickness was tried.", "The values leave out spin–orbit coupling.", "The remaining notes are on the crystal's structure and ground state.", "A partly filled 5f shell has several states in r²SCAN, and a calculation can end in one that is up to 0.1 eV per atom above the lowest, with another gap and another ranking of the magnetic orders.", "The ground state's moments on uranium are the spins alone, without the orbital moments that spin–orbit coupling brings. The real moments on uranium, and their order, may be quite different, or they may vanish.", "r²SCAN puts the filled 5f levels of uranium too high and the empty ones too low, which can close a gap, and then makes its magnetic order unreliable.", "r²SCAN can give a metal moments that are too large, or that the real one lacks, and can choose the wrong order."], "caution": "Some of these results are doubtful; see the notes after them.", "values": {"surface_energy_J_per_m2": 0.57, "work_function_eV": 5.27, "tensile_surface_stress_averaged_over_directions_N_per_m": 1.5, "outer_atoms_move_out_from_slab_middle_A": {"Ni": -0.47}, "moment_within_spheres_of_topmost_atoms_μB": {"U": 2.01}, "their_moment_within_spheres_in_the_crystal_μB": {"U": 2.03}}, "structure": {"cell": {"a": 7.921, "b": 8.762, "c": 6.157}, "sites": [["Ni", "4a", 0, 0, 0], ["U", "4c", 0.1232, 0.25, 0.4274], ["Se", "4c", 0.4567, 0.25, 0.6366], ["Se", "8d", 0.1571, 0.5485, 0.6797]], "relaxed_in": "r²SCAN", "starting_structure": "a calculated one from the Materials Project", "slab": {"atoms": 40, "thickness_A": 17.5, "surface_cell": {"a": 6.16, "b": 7.92, "gamma": 90.0}}}, "ground_state": {"method": "r²SCAN", "program": "dft", "energy_above_hull_meV_per_atom": 45, "magnetic_order": "ferromagnetic", "kind_of_order_is_decided_in_this_method": false}, "notes_on_the_results": {"notes": ["Relaxed in a learned potential, the crystal itself gains a little by distorting, which may have lowered this surface energy by up to 0.04 J/m².", "Another cut of this face gives 0.68 J/m², as the mean of its two sides.", "The remaining notes are on the crystal's structure and ground state.", "Another structure of this formula, one built by analogy with a form of MnUSe₃, in space group Cmcm, lies 27 meV per atom below the crystal.", "The magnetic order is undecided, since the lowest states are too close to rank with confidence.", "The ground state's bands, in r²SCAN, touch or overlap only slightly, and that functional can close a real gap.", "Spin–orbit coupling takes the ground state's density of states at the Fermi level from 0.08 to 0.14 per eV per atom."]}, "run_times": {"this_property": ["The learned potential PET-OMat, first guess at the structure, which DFT may not use (20 atoms): 10 s on 4 vCPUs (AMD EPYC).", "The learned potential PET-OMat, screening and relaxations of candidate slabs, 4 runs (at most 96 atoms): from 65 s (1 face) to 7.0 min (12 faces) on 16 vCPUs (AMD EPYC), summing to 11 min.", "r²SCAN relaxation in a fixed cell, 5 runs (spin-polarised, cell with vacuum): from 6.9 min (60 atoms, 20 k-points, 7 steps) to 34 min (60 atoms, 16 k-points, 11 steps) on 16 vCPUs (Intel Xeon), summing to 93 min.", "r²SCAN single point, 8 runs (spin-polarised): from 2.6 min (20 atoms, 504 k-points) to 30 min (60 atoms, 36 k-points, cell with vacuum) on 16 vCPUs (Intel Xeon), summing to 95 min.", "Together these used 53 vCPU-hours.", "These runs were for 5 cuts of its faces together."]}}